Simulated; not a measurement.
{"formula": "Sc2FePt", "space_group": "P4/mmm", "property": "magnetic ground state among collinear orders", "method": {"name": "r²SCAN", "program": "dft", "known_error": "On metals of V to Ni other than oxides and halides in our tests, it told rightly whether a magnet has a net moment or is an antiferromagnet in 82 of 96, made strong magnets' net moments 14% too large on average, and gave moments to 13 of 22 that have no magnetic order. Its competing phases and elements may have used any of our builds. Put on one zero, their energies agreed within 0.13 meV per atom in nine of ten, but about one magnetic run in fifty ended in another state."}, "notes": ["The moments are spins alone, and a site's is that within a sphere whose radius is about 0.4 of its atom's shortest bond.", "The values with spin–orbit coupling rest on a further run, with no atom moved and the spins started along c. All the others leave it out.", "Moments that are too large can reverse the polarisation's sign, as they do in iron.", "r²SCAN puts the magnetic metals Cr, Fe and Co too low in energy beside many of their compounds, so one that has been made can seem unstable, most of all where that element is among its competing phases.", "In our tests r²SCAN made most magnetic metals' net moments too large, a few by over half. A weak moment can be several times too large, and even a large one may not be real."], "caution": "Some of these results are doubtful; see the notes after them.", "values": {"magnetic_order": "ferromagnetic", "kind_of_order_is_decided_in_this_method": true, "net_moment_μB_per_formula_unit": 1.35, "magnetisation_T": 0.23, "site_moments_μB": {"Sc": -0.3, "Fe": 2.49, "Pt": 0.04}, "spin_polarisation_at_fermi_level_percent": -43, "with_spin_orbit": {"sizes_of_spin_moments_μB": {"Sc": 0.3, "Fe": 2.49}, "net_spin_moment_μB_per_formula_unit": 1.36}, "without_it_on_the_same_k_points": {"sizes_of_spin_moments_μB": {"Sc": 0.3, "Fe": 2.49}, "net_spin_moment_μB_per_formula_unit": 1.37}, "list_of_orders": [{"order": "parallel spins", "energy_meV_per_magnetic_atom": 0}, {"order": "spins opposed in none of the Fe–Fe pairs at 3.24 Å and 1/6 at 6.48 Å", "energy_meV_per_magnetic_atom": 41}, {"order": "spins opposed in none of the Fe–Fe pairs at 3.24 Å and 1/3 at 6.48 Å", "energy_meV_per_magnetic_atom": 55}, {"order": "spins opposed in half of the Fe–Fe pairs at 3.24 Å and none at 6.48 Å", "energy_meV_per_magnetic_atom": 57}, {"order": "spins opposed in all of the Fe–Fe pairs at 3.24 Å and none at 6.48 Å (1.2 to 2.3 μB on Fe)", "energy_meV_per_magnetic_atom": 131}]}, "structure": {"cell": {"a": 3.231, "c": 6.569}, "sites": [["Sc", "2g", 0, 0, 0.247], ["Fe", "1c", 0.5, 0.5, 0], ["Pt", "1d", 0.5, 0.5, 0.5]], "relaxed_in": "r²SCAN", "starting_structure": "a calculated one from the Alexandria database"}, "ground_state": {"method": "r²SCAN", "program": "dft", "energy_above_hull_meV_per_atom": 141}, "notes_on_the_results": {"notes": ["By their coarse meshes of k-points, the list's energies can be several meV off.", "The polarisation is averaged over about 0.1 eV, and is negative since it favours the minority spin.", "The opposed moments on Sc are too small to count in the order's name, and over 0.5 μB they would make it ferrimagnetic.", "This is the lowest state found from 13 collinear starts. The list's distances and energies, per Fe, are from rougher runs with fewer k-points, on the structure to which parallel spins first relaxed. An order that turns over less often, as with two layers up and two down, or unevenly, as with one spin in four, lies closer to parallel spins, at +41 meV per Fe in the rougher runs, but isn't counted as the best other state. The list leaves out further states, from +116 up."]}}